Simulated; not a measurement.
{"formula": "Hf3Zr3VBi2", "space_group": "P-62m", "property": "magnetic ground state among collinear orders", "method": {"name": "r²SCAN", "program": "dft", "known_error": "On metals of V to Ni other than oxides and halides in our tests, it told rightly whether a magnet has a net moment or is an antiferromagnet in 82 of 96, made strong magnets' net moments 14% too large on average, and gave moments to 13 of 22 that have no magnetic order. Its competing phases and elements may have used any of our builds. Put on one zero, their energies agreed within 0.13 meV per atom in nine of ten, but about one magnetic run in fifty ended in another state."}, "notes": ["The moments are spins alone, and a site's is that within a sphere whose radius is about 0.4 of its atom's shortest bond.", "The values with spin–orbit coupling rest on a further run, with no atom moved and the spins started along c. All the others leave it out.", "The polarisation is averaged over about 0.1 eV.", "Moments that are too large can reverse the polarisation's sign, as they do in iron.", "In our tests r²SCAN made most magnetic metals' net moments too large, a few by over half. A weak moment can be several times too large, and even a large one may not be real."], "caution": "Some of these results are doubtful; see the notes after them.", "structure": {"cell": {"a": 7.796, "c": 3.839}, "sites": [["Hf", "3f", 0.2346, 0, 0], ["Zr", "3g", 0.6093, 0, 0.5], ["V", "1b", 0, 0, 0.5], ["Bi", "2c", "1/3", "2/3", 0]], "relaxed_in": "r²SCAN", "starting_structure": "a calculated one from the Open Quantum Materials Database"}, "values": {"magnetic_order": "ferromagnetic", "kind_of_order_is_decided_in_this_method": true, "net_moment_μB_per_formula_unit": 1.1, "magnetisation_T": 0.063, "site_moments_μB": {"V": 0.88}, "spin_polarisation_at_fermi_level_percent": 40, "with_spin_orbit": {"sizes_of_spin_moments_μB": {"V": 0.85}, "net_spin_moment_μB_per_formula_unit": 1.07}, "without_it_on_the_same_k_points": {"sizes_of_spin_moments_μB": {"V": 0.85}, "net_spin_moment_μB_per_formula_unit": 1.07}, "list_of_orders": [{"order": "parallel spins", "energy_meV_per_magnetic_atom": 0}, {"order": "spins opposed in none of the V–V pairs at 3.84 Å and 2/3 at 7.80 Å", "energy_meV_per_magnetic_atom": 14.9}, {"order": "spins opposed in half of the V–V pairs at 3.84 Å and none at 7.80 Å", "energy_meV_per_magnetic_atom": 16.3}, {"order": "spins opposed in all of the V–V pairs at 3.84 Å and none at 7.80 Å", "energy_meV_per_magnetic_atom": 33}]}, "ground_state": {"method": "r²SCAN", "program": "dft", "energy_above_hull_meV_per_atom": 0}, "notes_on_the_results": {"notes": ["By their coarse meshes of k-points, the list's energies can be several meV off.", "This is the lowest state found from six collinear starts. The list's distances and energies, per V, are from rougher runs with fewer k-points, on the structure relaxed from parallel spins. With the two compared states relaxed and with the full k-points, the best other state lies 12.7 meV per V higher. The list leaves out further states, from +36 up."]}}